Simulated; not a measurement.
{"formula": "Sc4C2As", "space_group": "Cmcm", "property": "magnetic moments under pressure", "method": {"name": "r²SCAN, from cells of slightly less and more volume with the shape and atoms relaxed, at 0 K", "program": "dft", "known_error": "In our tests of r²SCAN on three strongly magnetic metals, the net moment's fall with pressure was within 12% of the measured one in two of them, but three times too small in YFe₂, and in 29 crystals whose d ln m/d ln V was 1 or more, another meta-GGA found no magnetic order in half, and typically differed by a factor of two in the rest."}, "notes": ["The remaining notes are on the crystal's structure and ground state.", "r²SCAN can give a metal moments that are too large, or that the real one lacks, and can choose the wrong order."], "caution": "The crystal's structure or ground state is in some doubt; see the notes after the results.", "values": {"log_moment_slope_with_log_volume": 0.25, "hydrostatic_bulk_modulus_GPa": 121}, "structure": {"cell": {"a": 3.494, "b": 11.178, "c": 11.552}, "sites": [["Sc", "4a", 0, 0, 0], ["Sc", "4c", 0, 0.4307, 0.25], ["Sc", "8f", 0, 0.2626, 0.606], ["C", "8f", 0, 0.3656, 0.0599], ["As", "4c", 0, 0.1117, 0.25]], "relaxed_in": "r²SCAN", "starting_structure": "a calculated one from the Open Quantum Materials Database"}, "ground_state": {"method": "r²SCAN", "program": "dft", "energy_above_hull_meV_per_atom": 0, "magnetic_order": "antiferromagnetic", "kind_of_order_is_decided_in_this_method": false}, "notes_on_the_results": {"notes": ["With 2% less and more volume (steps of 0.02 in ln V), and the shape and atoms relaxed, in the same magnetic order, the pressure changes by +2.52 and −2.33 GPa, which is a bulk modulus of 121 GPa. Each 1% of volume changes a by 0.30%, b by 0.36% and c by 0.34%.", "The integral of the spin density's size, which is 0.13 μB per atom, changes by −0.51% when squeezed and by +0.48% when stretched, so d ln m/d ln V is 0.25.", "The remaining notes are on the crystal's structure and ground state.", "The magnetic order is undecided, since the lowest states are too close to rank with confidence."]}, "run_times": {"this_property": ["r²SCAN relaxation in a fixed cell, 6 runs (14 atoms, 450 k-points, spin-polarised): from 52 s to 82 s (both of those: 3 steps) on 16 vCPUs (AMD EPYC), summing to 6.1 min."]}}